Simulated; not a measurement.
{"title": "B in place of Ge, by its depth in H-covered Ge(001)-2×1", "sort": "surface segregation", "process": "epitaxy on Ge from the vapour, or its doping, pretreatment or contamination", "equation": "B (deep) + Ge (shallow) → B (shallow) + Ge (deep)", "surface": "H-covered Ge(001)-2×1: rows of dimers, four to a cell. Each dangling bond bears H.", "series": [{"series": "surface segregation, as the crystal changes (dopant: B; face: (001)-2×1; cover: H)", "what_changes": "the crystal", "here": "Ge, in a cell of four dimers"}, {"series": "surface segregation, as the dopant changes (crystal: Ge; face: (001)-2×1; cover: H; in a cell of four dimers)", "what_changes": "the dopant", "here": "B"}, {"series": "surface segregation, as the cover changes (dopant: B; crystal: Ge; face: (001)-2×1; in a cell of four dimers)", "what_changes": "the cover", "here": "H"}, {"series": "surface segregation, as the face changes (dopant: B; crystal: Ge; cover: H)", "what_changes": "the face", "here": "(001)-2×1, in a cell of four dimers"}], "method": {"slab": "The slab has 14 atomic layers, and was built at the bulk's r²SCAN+rVV10 lattice constants. Its lowest two layers are held, as is the underside's ending of H. The top's reconstruction and cover were chosen, and weren't tested against others. The dopant was relaxed from the lattice's sites. No other form, such as an interstitial, was searched for. For this record DFT relaxed all but the 32 held atoms of the slab's 136 (BGe₁₁₁H₂₄), in a periodic cell of 11.31 by 11.31 Å at 90° (1.28 nm²) that is 32.5 Å high.", "dft": "Plane-wave PAW DFT in our DFT code, with a cutoff of 510 eV (around which the plane waves fade out), a 2×2 mesh of k-points shifted from Γ by 0.5 and 0.5 of a step, Gaussian smearing of 0.02 eV and a dipole correction. Each gas is one molecule in a box, at the same cutoff. Structures were converged on r²SCAN+rVV10's own forces, to 0.03 eV/Å unless a doubt says otherwise, by our optimiser, in which a learned potential only chooses the next point. Each energy is then a single point with a search for lower electronic states, magnetic ones included. The values in HSE06-D3(BJ), rev-vdW-DF2 and RPBE are such single points on r²SCAN+rVV10's structures, and not those methods' own minima or saddles. RPBE has no dispersion term, so can put a state that dispersion binds, as it does a large adsorbed molecule, far too high.", "search": "Each slab was relaxed by DFT from the built lattice, with no search for rebuilt forms, so a lower form may exist."}, "known_errors": ["This sort of step missed our check against measurements. Against 6 measured segregation enthalpies on Si(001) and Ge(001), r²SCAN+rVV10 was off by 0.29 eV on average (53% of their mean size), and too low in 4. On the same structures the error was 0.30 eV (53%) in HSE06-D3(BJ), 0.26 eV (47%) in rev-vdW-DF2, 0.28 eV (51%) in RPBE. Of 9 differences over 0.3 eV between those cases, r²SCAN+rVV10 had the right sign in 8, and was off by 0.39 eV (72%) on average. The references are all one laboratory's, from growth that may not have reached equilibrium, and no compound was checked.", "On our structures, mostly of non-metals, VASP's single points repeated 133 of r²SCAN+rVV10's barriers to 0.008 eV on average (1% of their mean size), and 159 reaction energies to 0.012 eV (1%). A finer k-mesh moved such values by under 0.01 eV on average (under 1%), and by 0.17 eV at most.", "Segregation energies can depend more on the k-mesh than that average, where the dopant gives a carrier. A dopant can also give its carrier to the surface's own states, and its energy then needn't have levelled off by the deep reference's layer.", "Energies are electronic ones, extrapolated to no smearing, with no zero-point, thermal or entropy terms and no spin–orbit coupling. They hold for this slab and coverage, and the slab's size wasn't varied for this case."], "values": [{"quantity": "segregation energy to the top atomic layer", "definition": "The neutral slab's energy with the B atom there, less that with it in the ninth atomic layer, so it's negative where the shallower site is favoured. There is one B atom to 128 Å² of the face, so neither state is the dilute bulk's. In a covered site the B atom starts bonded to that site's H.", "eV": {"r²SCAN+rVV10": -0.14, "HSE06-D3(BJ)": -0.16, "rev-vdW-DF2": -0.17, "RPBE": -0.23}, "agreement": "The slab's 3 methods with dispersion agree on the sign, and span 0.03 eV, or 21% of r²SCAN+rVV10's value. RPBE, without dispersion, has the same sign as r²SCAN+rVV10."}, {"quantity": "segregation energy to the second atomic layer", "definition": "As for the value before, at this site.", "eV": {"r²SCAN+rVV10": 0.13, "HSE06-D3(BJ)": 0.12, "rev-vdW-DF2": 0.09, "RPBE": 0.03}, "agreement": "The slab's 3 methods with dispersion agree on the sign, and span 0.04 eV, or 31% of r²SCAN+rVV10's value."}, {"quantity": "segregation energy to the third atomic layer (between the dimer rows)", "definition": "As for the value before, at this site.", "eV": {"r²SCAN+rVV10": 0.37, "HSE06-D3(BJ)": 0.36, "rev-vdW-DF2": 0.31, "RPBE": 0.29}, "agreement": "The slab's 3 methods with dispersion agree on the sign, and span 0.06 eV, or 16% of r²SCAN+rVV10's value. RPBE, without dispersion, has the same sign as r²SCAN+rVV10."}, {"quantity": "segregation energy to the third atomic layer (under a dimer row)", "definition": "As for the value before, at this site.", "eV": {"r²SCAN+rVV10": -0.04, "HSE06-D3(BJ)": -0.04, "rev-vdW-DF2": -0.03, "RPBE": -0.06}, "agreement": "The slab's 3 methods with dispersion agree on the sign, and span 0.01 eV. RPBE, without dispersion, has the same sign as r²SCAN+rVV10."}, {"quantity": "segregation energy to the fourth atomic layer (between the dimer rows)", "definition": "As for the value before, at this site.", "eV": {"r²SCAN+rVV10": 0.24, "HSE06-D3(BJ)": 0.24, "rev-vdW-DF2": 0.22, "RPBE": 0.21}, "agreement": "The slab's 3 methods with dispersion agree on the sign, and span 0.02 eV, or 8% of r²SCAN+rVV10's value. RPBE, without dispersion, has the same sign as r²SCAN+rVV10."}, {"quantity": "segregation energy to the fourth atomic layer (under a dimer row)", "definition": "As for the value before, at this site.", "eV": {"r²SCAN+rVV10": -0.11, "HSE06-D3(BJ)": -0.12, "rev-vdW-DF2": -0.1, "RPBE": -0.12}, "agreement": "The slab's 3 methods with dispersion agree on the sign, and span 0.02 eV, or 18% of r²SCAN+rVV10's value. RPBE, without dispersion, has the same sign as r²SCAN+rVV10."}, {"quantity": "segregation energy to the sixth atomic layer", "definition": "As for the value before, at this site.", "eV": {"r²SCAN+rVV10": 0.01, "HSE06-D3(BJ)": 0.01, "rev-vdW-DF2": 0.01, "RPBE": 0.0}, "agreement": "The slab's 3 methods with dispersion agree on the sign, and span 0.00 eV."}, {"quantity": "segregation energy to the top atomic layer, with that site's H gone to the gas as ½ H₂", "definition": "The energy of the slab with a bare B atom in its top layer and of half a H₂ molecule, less that of the wholly covered slab with the B atom in the ninth atomic layer.", "eV": {"r²SCAN+rVV10": 0.75, "HSE06-D3(BJ)": 0.58, "rev-vdW-DF2": 0.88, "RPBE": 0.8}, "agreement": "The slab's 3 methods with dispersion agree on the sign, and span 0.30 eV, or 40% of r²SCAN+rVV10's value. RPBE, without dispersion, has the same sign as r²SCAN+rVV10."}], "notes": ["In HSE06-D3(BJ) the total moment of 8 of the states doesn't fit the number of electrons, since levels are partly filled over the k-points. A state with a gap may lie lower in that method."], "states": {"about": "All of these are r²SCAN+rVV10's, unless a key names another method. An atom's number is its place in the cell, and a bonded neighbour is any atom within about 1.3 times the sum of the covalent radii, which at a saddle can be a mere contact. Bader's charges are left out where their basins were doubtful, and on a slab with covalent bonds between like atoms, where their signs can mislead. Löwdin's are on another scale, and are too positive by the electrons that their orbitals miss, as their mean shows. A slab's gap and edges are those of the whole thin slab at its k-points, surface states and underside included, so they aren't the material's own. Those points omit Γ, so they can overstate even the slab's gap, and serve only to compare states. Where a molecule has no bound empty level, its LUMO is a state of its box. The dipole is the whole cell's, and is positive where its positive end is on top.", "each": [{"state": "B in the top atomic layer", "formula": "BGe₁₁₁H₂₄", "forms_relaxed_by_dft": 1, "bonded_neighbours_Å": {"B6": "H135 1.20, Ge12 2.12, Ge13 2.12, Ge8 2.15"}, "loewdin_charges_e": {"B6": -0.6, "mean of all atoms": 0.03}, "gap_eV": {"r²SCAN+rVV10": 0.0, "HSE06-D3(BJ)": 0.0}, "dipole_e_Å": -0.31, "positions_Å": "B6 6.20 6.20 25.07; Ge8 7.71 7.71 25.19; Ge12 7.04 4.54 24.04; Ge13 4.54 7.04 24.04; H135 5.90 5.90 26.20"}, {"state": "B in the second atomic layer", "formula": "BGe₁₁₁H₂₄", "forms_relaxed_by_dft": 1, "bonded_neighbours_Å": {"B12": "Ge22 2.11, Ge6 2.12, Ge4 2.12, Ge20 2.14"}, "loewdin_charges_e": {"B12": -0.62, "mean of all atoms": 0.03}, "gap_eV": {"r²SCAN+rVV10": 0.0, "HSE06-D3(BJ)": 0.0}, "dipole_e_Å": -0.25, "positions_Å": "Ge4 8.73 3.48 24.99; Ge6 6.31 5.90 24.99; B12 7.21 4.38 23.81; Ge20 5.87 3.04 22.82; Ge22 8.36 5.53 22.46"}, {"state": "B in the third atomic layer (between the dimer rows)", "formula": "BGe₁₁₁H₂₄", "forms_relaxed_by_dft": 1, "bonded_neighbours_Å": {"B20": "Ge26 2.17, Ge27 2.17, Ge9 2.17, Ge12 2.17"}, "loewdin_charges_e": {"B20": -0.54, "mean of all atoms": 0.03}, "gap_eV": {"r²SCAN+rVV10": 0.0, "HSE06-D3(BJ)": 0.0}, "dipole_e_Å": -0.2, "positions_Å": "Ge9 4.34 1.51 23.74; Ge12 6.98 4.15 23.74; B20 5.66 2.83 22.63; Ge26 6.91 1.57 21.38; Ge27 4.40 4.09 21.38"}, {"state": "B in the third atomic layer (under a dimer row)", "formula": "BGe₁₁₁H₂₄", "forms_relaxed_by_dft": 1, "bonded_neighbours_Å": {"B22": "Ge28 2.11, Ge30 2.11, Ge14 2.12, Ge12 2.12"}, "loewdin_charges_e": {"B22": -0.61, "mean of all atoms": 0.03}, "gap_eV": {"r²SCAN+rVV10": 0.0, "HSE06-D3(BJ)": 0.0}, "dipole_e_Å": -0.17, "positions_Å": "Ge12 7.32 4.49 23.67; Ge14 9.66 6.83 23.67; B22 8.49 5.66 22.34; Ge28 9.73 4.42 21.16; Ge30 7.25 6.90 21.16"}, {"state": "B in the fourth atomic layer (between the dimer rows)", "formula": "BGe₁₁₁H₂₄", "forms_relaxed_by_dft": 1, "bonded_neighbours_Å": {"B27": "Ge38 2.16, Ge35 2.16, Ge20 2.18, Ge21 2.18"}, "loewdin_charges_e": {"B27": -0.56, "mean of all atoms": 0.03}, "gap_eV": {"r²SCAN+rVV10": 0.0, "HSE06-D3(BJ)": 0.0}, "dipole_e_Å": -0.14, "positions_Å": "Ge20 5.48 3.00 22.47; Ge21 3.00 5.48 22.47; B27 4.24 4.24 21.18; Ge35 3.03 3.03 19.88; Ge38 5.46 5.46 19.88"}, {"state": "B in the fourth atomic layer (under a dimer row)", "formula": "BGe₁₁₁H₂₄", "forms_relaxed_by_dft": 1, "bonded_neighbours_Å": {"B30": "Ge38 2.12, Ge40 2.12, Ge24 2.13, Ge22 2.13"}, "loewdin_charges_e": {"B30": -0.61, "mean of all atoms": 0.03}, "gap_eV": {"r²SCAN+rVV10": 0.0, "HSE06-D3(BJ)": 0.0}, "dipole_e_Å": -0.11, "positions_Å": "Ge22 8.31 5.83 22.19; Ge24 5.83 8.31 22.19; B30 7.07 7.07 20.98; Ge38 5.80 5.80 19.86; Ge40 8.34 8.34 19.86"}, {"state": "B in the sixth atomic layer", "formula": "BGe₁₁₁H₂₄", "forms_relaxed_by_dft": 1, "bonded_neighbours_Å": {"B44": "Ge52 2.12, Ge54 2.15, Ge36 2.15, Ge38 2.15"}, "loewdin_charges_e": {"B44": -0.58, "mean of all atoms": 0.03}, "gap_eV": {"r²SCAN+rVV10": 0.0, "HSE06-D3(BJ)": 0.0}, "dipole_e_Å": -0.02, "positions_Å": "Ge36 8.28 2.98 19.50; Ge38 5.80 5.45 19.50; B44 7.05 4.22 18.25; Ge52 5.83 3.00 17.00; Ge54 8.31 5.48 17.07"}, {"state": "B in the ninth atomic layer", "formula": "BGe₁₁₁H₂₄", "forms_relaxed_by_dft": 1, "bonded_neighbours_Å": {"B70": "Ge59 2.13, Ge62 2.14, Ge77 2.15, Ge76 2.15"}, "loewdin_charges_e": {"B70": -0.58, "mean of all atoms": 0.03}, "gap_eV": {"r²SCAN+rVV10": 0.0, "HSE06-D3(BJ)": 0.0}, "dipole_e_Å": 0.15, "positions_Å": "Ge59 4.42 4.42 15.22; Ge62 6.90 6.90 15.26; B70 5.66 5.66 14.02; Ge76 6.91 4.42 12.77; Ge77 4.42 6.91 12.77"}, {"state": "B in the top atomic layer, without that site's H", "formula": "BGe₁₁₁H₂₃", "forms_relaxed_by_dft": 1, "bonded_neighbours_Å": {"B6": "Ge12 2.07, Ge13 2.07, Ge8 2.12"}, "loewdin_charges_e": {"B6": -0.32, "mean of all atoms": 0.03}, "gap_eV": {"r²SCAN+rVV10": 0.68, "HSE06-D3(BJ)": 1.03}, "band_edges_from_the_vacuum_eV": {"r²SCAN+rVV10": {"highest_filled": -4.59, "lowest_empty": -3.91}, "HSE06-D3(BJ)": {"highest_filled": -4.73, "lowest_empty": -3.7}}, "dipole_e_Å": 0.1, "positions_Å": "B6 6.30 6.30 24.59; Ge8 7.76 7.76 25.09; Ge12 7.05 4.47 23.99; Ge13 4.47 7.05 23.99"}, {"state": "H₂ in the gas", "formula": "H₂", "bonded_neighbours_Å": {"H1": "H2 0.74"}, "loewdin_charges_e": {"H1": 0.04, "mean of all atoms": 0.04}, "homo_lumo_gap_eV": {"r²SCAN+rVV10": 10.91, "HSE06-D3(BJ)": 11.48}}]}, "run_times": ["r²SCAN+rVV10 relaxation in our DFT code, with the learned potential PET-MAD choosing the steps, 8 runs (136 atoms): 253 to 790 s each on 32 vCPUs (AMD EPYC, Intel Xeon).", "r²SCAN+rVV10 single point in our DFT code, with a search for lower electronic states, 8 runs (136 atoms): 178 to 744 s each on 32 vCPUs (AMD EPYC, Intel Xeon).", "r²SCAN+rVV10 relaxation in our DFT code, with the learned potential PET-MAD choosing the steps (135 atoms): 433 s on 16 vCPUs (Intel Xeon).", "r²SCAN+rVV10 single point in our DFT code, with a search for lower electronic states (135 atoms): 736 s on 16 vCPUs (Intel Xeon).", "r²SCAN+rVV10 relaxation of a molecule in our DFT code, with the learned potential PET-MAD choosing the steps (2 atoms): 15 s on 8 vCPUs (AMD EPYC).", "r²SCAN+rVV10 single point of a molecule in our DFT code, with a search for lower electronic states (2 atoms): 18 s on 8 vCPUs (AMD EPYC).", "rev-vdW-DF2 single point in our DFT code, with a search for lower electronic states, 8 runs (136 atoms): 136 to 687 s each on 32 vCPUs (AMD EPYC, AMD EPYC 9755, Intel Xeon).", "RPBE single point in our DFT code, with a search for lower electronic states, 8 runs (136 atoms): 125 to 267 s each on 32 vCPUs (AMD EPYC, Intel Xeon).", "HSE06-D3(BJ) single point in our DFT code, with a search for lower electronic states, 9 runs (135 to 136 atoms): 36 to 50 s each on one H100.", "rev-vdW-DF2 single point in our DFT code, with a search for lower electronic states (135 atoms): 273 s on 16 vCPUs (AMD EPYC).", "RPBE single point in our DFT code, with a search for lower electronic states (135 atoms): 313 s on 16 vCPUs (Intel Xeon).", "rev-vdW-DF2 single point of a molecule in our DFT code, with a search for lower electronic states (2 atoms): 9 s on 8 vCPUs (AMD EPYC).", "RPBE single point of a molecule in our DFT code, with a search for lower electronic states (2 atoms): 6 s on 8 vCPUs (AMD EPYC).", "HSE06-D3(BJ) single point of a molecule in our DFT code, with a search for lower electronic states (2 atoms): 9 s on 8 vCPUs (AMD EPYC).", "ωB97M-V single point of a molecule in our DFT code, with a search for lower electronic states (2 atoms): 22 s on 8 vCPUs (AMD EPYC)."]}